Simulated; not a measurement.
{"formula": "As2Se3", "space_group": "P2_1/c", "property": "point defect", "of": {"defect": "interstitial Ni"}, "method": {"name": "DD-RSH-CAM supercell at one k-point, with the atoms relaxed from where r²SCAN+rVV10 left them after a search in PBEsol, and corrected for its size, with r²SCAN+rVV10's changes of energy in a larger supercell of 120 atoms", "program": "VASP 6.6.1, with our DFT code for the band gap and the permittivities, and pydefect 0.10.1 for the correction", "known_error": "Only four levels of V to Ni in semiconductors were checked, which were 0.5 eV from measured ones on average and up to 1.2; those tests had no larger supercell and no relaxation in the hybrid. This method failed a later check on impurities of many sorts, though it would have passed without the cases in Ge. It missed 6 of 24 measured levels, and we allowed at most a fifth. With each missed one put at a band edge, it was off by 19% of the gap on average, and a guess of mid-gap by 28%. That leaves out 82 more, which it hadn't settled or hadn't been run for. Of the 17 in hosts other than Ge it missed 3, and was off by 14%, against that guess's 25%."}, "notes": ["Charges from +4 to 0 were calculated, in a supercell of 60 atoms whose images lie 10.0 Å apart. There, at one mean-value k-point, away from Γ, VASP relaxed 74 defect structures with PBEsol, and then, with r²SCAN+rVV10, the best at each charge that the defect held. A relaxation stops, often at its first step in the second functional, once it is predicted to gain under 4 meV more in the first or 8 meV in the second, and that gain is counted. One that runs out of steps may have up to 50 meV left. The size correction (after Kumagai and Oba) uses a static permittivity of 7.4 to 14.9 by axis.", "Only its likeliest places were calculated, so a lower one may have been missed. Only the nearest neighbours are listed, so longer bonds may be left out.", "The remaining notes are on the crystal's structure and ground state.", "The gap in r²SCAN+rVV10 is typically 20 to 30% too narrow, by our tests."], "caution": "Some of these results are doubtful; see the notes after them.", "values": {"host_band_gap_eV": 2.25, "stable_charges": [2, 1, 0], "further_charges_may_be_stable": true, "transition_levels": [{"charges": "+2/+1", "above_valence_band_eV": 1.62, "below_conduction_band_eV": 0.62}, {"charges": "+1/0", "above_valence_band_eV": null, "below_conduction_band_eV": null}], "capture_of_a_carrier": {"charge_before": 1, "captures": "hole", "zero_phonon_line_eV": 1.62, "relaxation_energy_eV": 0.17, "mean_phonon_energy_meV": 19, "huang_rhys_factor": 9.1, "classical_barrier_to_nonradiative_capture_eV": 3.09, "emission_peak_if_radiative_eV": 1.45, "emission_width_at_300_K_eV": 0.23}}, "structure": {"cell": {"a": 4.327, "b": 10.001, "c": 12.799, "beta": 109.23}, "sites": [["As", "4e", 0.1074, 0.1756, 0.4892], ["As", "4e", 0.374, 0.1972, 0.7646], ["Se", "4e", 0.1291, 0.6195, 0.5972], ["Se", "4e", 0.3164, 0.0914, 0.3468], ["Se", "4e", 0.4409, 0.7022, 0.3782]], "relaxed_in": "r²SCAN+rVV10", "starting_structure": "a measured one from the Crystallography Open Database"}, "ground_state": {"method": "r²SCAN+rVV10", "program": "our DFT code", "energy_above_hull_meV_per_atom": 0, "magnetic_order": "none"}, "notes_on_the_results": {"notes": ["VASP then relaxed the perfect cell and five of the defect's structures in DD-RSH-CAM, on the same lattice but without dispersion forces. The perfect cell's atoms moved by up to 0.06 Å, which gained 0.39 eV, and the defect's structures were given the same moves beforehand. The valence-band top is the perfect cell's highest level, moved by r²SCAN's step from its k-point to the true top. The gap of 2.25 eV is DD-RSH-CAM's by our DFT code on r²SCAN's structure, plus the 0.13 eV by which relaxing widened it at the cell's k-point. DD-RSH-CAM's share of exact exchange falls from 100% at short range to 11% at long range, which is the inverse of the crystal's electronic permittivity, and is half way between at 0.4 Å.", "With r²SCAN+rVV10, VASP also relaxed the states that are stable or nearly so in a larger supercell, of 120 atoms whose images lie 15.7 Å apart, and corrected them likewise. That changed their energies by +0.09 eV at +3, +0.05 eV at +2, 0.00 eV at +1 and 0.00 eV at 0. DD-RSH-CAM wasn't run in that cell, and its energies at those charges are given the same changes.", "As the Fermi level rises through the gap, the defect's charge goes from +2 to +1, then 0. (+2/+1) lies 1.62 eV above the valence-band top and 0.62 eV below the conduction-band bottom. (+1/0) isn't settled: at a charge of 0, a further electron may well be held like the one before it, but this method can't show by how much. It isn't known whether the defect can turn negative.", "Counting from the valence-band top, the study from r²SCAN+rVV10's energies, in HSE06's gap of 2.0 eV, has (+2/+1) at 0.49 eV; (+1/0) at 0.73 eV. That puts (+2/+1) 1.51 eV and (+1/0) 1.27 eV below HSE06's conduction-band bottom.", "At a charge of +2, with two unpaired electrons and 93% of the atoms' spin on one Ni, it has 6 Se at 2.58 to 2.79 Å. At a charge of +1, with one unpaired electron and 94% of the atoms' spin on one Ni, it has 6 Se at 2.53 to 2.88 Å.", "At a charge of 0 it can rearrange, but the best such structure that was found misses being stable by 0.72 eV where it comes nearest: it has 2 Se at 2.24 to 2.34 Å and 2 As at 2.26 to 2.42 Å.", "In DD-RSH-CAM some of the charge is in a band at a charge of +4 and +3, so those are left out.", "The defect's own relaxation in DD-RSH-CAM gained 0.05 eV at +2, 0.10 eV at +1 and 0.30 eV at 0.", "At a charge of +1 the defect can capture a hole from the valence-band top, which frees 1.62 eV. The atoms then move, by 4.6 amu^½ Å in mass-weighted distance, and give 0.17 eV to phonons, so the emission peaks at 1.45 eV. Of that relaxation, 0.06 eV is the correction for the cell's size, mostly for the ions' polarisation beyond it. The motion and its forces are only those within the cell. By the forces that set off that motion, the phonons' mean energy is 19 meV, and so the Huang–Rhys factor is 9.1. That makes the band 0.13 eV wide at half its height in the cold, and 0.23 eV at 300 K. The two states' parabolas cross 3.1 eV up, which is the classical barrier to capture without light. Any error in DD-RSH-CAM's gap passes into these energies. Stiff modes rule the phonons' mean energy, so the Huang–Rhys factor is a lower bound. This isn't the light of a transition within Ni's own d or f shells, which wasn't calculated. This hybrid's light wasn't checked against measurement.", "At a charge of +4 at least one starting structure didn't settle, or rearranged the whole cell, and is left out. Where Ni has a partly filled d or f shell, its levels are less sure, since its starting structures and spins come from semilocal functionals, and a hybrid too can misplace such a shell.", "These further numbers aren't settled. By DD-RSH-CAM's own states, at +4, +3, +2, +1 and 0, (+1/0) lies 0.64 eV inside the conduction band.", "The functionals r²SCAN+rVV10, HSE06 and DD-RSH-CAM agree that this defect can turn positive (a donor level), and that it is stable at a charge of +2, +1 and 0. A level counts here however deep it is, and needn't dope the crystal. Further charges may be stable in each. Of the levels that can be compared, (+2/+1) differs most: r²SCAN+rVV10, HSE06 and DD-RSH-CAM put it 24%, 26% and 72% of the way up their gaps, and differ by 48% of the gap. Levels that aren't settled in DD-RSH-CAM are left out of this comparison, and the functionals may differ more on those. These results aren't independent: each hybrid starts from r²SCAN+rVV10's structures and spins and tries no other charge, and r²SCAN+rVV10 takes HSE06's band edges."]}, "run_times": {"this_property": ["Our DFT code, r²SCAN DFPT permittivity and Born charges with their ground state (20 atoms, 45 k-points, 140-point k-mesh for the density and further k-points of its own for the field's response): 11 s on one H100 GPU.", "Our DFT code, RPA@r²SCAN dielectric matrix at one q-point with its ground state (20 atoms, 2 k-points, 2,181 empty bands, 100 eV screening cutoff): 1.7 min on 16 vCPUs (AMD EPYC).", "Our DFT code, DD-RSH-CAM single point (20 atoms, 45 k-points): 6.4 min on 32 vCPUs (AMD EPYC).", "Our DFT code, DD-RSH-CAM's screened stand-in single point with band energies (20 atoms, 45 k-points, bands at 9 k-points): 8.1 min on 32 vCPUs (AMD EPYC).", "Our DFT code, r²SCAN single point (20 atoms, 20 k-points): 11 s on 4 vCPUs (AMD EPYC).", "Our DFT code, r²SCAN single point (20 atoms, 84 k-points): 28 s on 16 vCPUs (Intel Xeon).", "Our DFT code, r²SCAN single point with band energies, 4 runs (20 atoms): from 7 s (48 k-points, bands at 4 k-points) to 19 s (20 k-points, bands at 61 k-points) on 16 vCPUs, summing to 57 s.", "Our DFT code, HSE06 single point with band energies (20 atoms, 24 k-points, bands at 6 k-points): 3.5 min on 32 vCPUs (AMD EPYC).", "Our DFT code, r²SCAN DFPT Γ-point phonons, permittivity and Born charges with their ground state (20 atoms, 45 k-points, 140-point k-mesh for the density and further k-points of its own for the field's response): 4.2 min on 16 vCPUs (AMD EPYC).", "pydefect, finite-size charge corrections, 67 runs: 2 to 4 s each on 4 vCPUs (AMD EPYC), summing to 3.0 min.", "Its runs, timed or not, include those on the perfect crystal, and the semilocal search for the defect's structures."]}}